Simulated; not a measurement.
{"formula": "YMg4Au5", "space_group": "P4/mmm", "property": "plasma frequency and Fermi velocity", "method": {"name": "r²SCAN", "program": "The DFT code and BoltzTraP2 26.3.1", "known_error": "In our tests on 28 metals, its plasma frequencies missed the measured ones by 13% in the median and were mostly too high, most of all in the magnets Fe and FeSn, at 1.7 and 2.6 times the measured."}, "notes": ["BoltzTraP2 interpolated the bands from 275 irreducible k-points. The sums over the Fermi surface are at 300 K, without spin–orbit coupling. The plasma frequency is Drude's, unscreened. All electrons are taken to have one mean free path λ, which isn't calculated. Correlations that make electrons heavier are left out."], "values": {"plasma_frequency_eV": 6.73, "rms_fermi_velocity_1e5_m_per_s": 9.51, "resistivity_times_mean_free_path_1e-16_ohm_m2": 10.9, "lowest_plasma_frequency_eV": 6.23, "highest_plasma_frequency_eV": 6.97, "resistivity_times_mean_free_path_along_best_axis_1e-16_ohm_m2": 10.1, "resistivity_times_mean_free_path_along_worst_axis_1e-16_ohm_m2": 13.1}, "structure": {"cell": {"a": 3.354, "c": 16.535}, "sites": [["Y", "1a", 0, 0, 0], ["Mg", "2g", 0, 0, 0.2136], ["Mg", "2g", 0, 0, 0.405], ["Au", "1d", 0.5, 0.5, 0.5], ["Au", "2h", 0.5, 0.5, 0.117], ["Au", "2h", 0.5, 0.5, 0.3097]], "relaxed_in": "r²SCAN", "starting_structure": "a calculated one from the Alexandria database"}, "ground_state": {"method": "r²SCAN", "program": "dft", "energy_above_hull_meV_per_atom": 28, "magnetic_order": "none"}, "notes_on_the_results": {"notes": ["The plasma frequency is 6.97 eV in the ab plane and 6.23 along c, with a root mean square of 6.73. On their own k-mesh, these sums have 0.36 states per eV and atom at the Fermi level.", "The resistivity times λ is 10.1 × 10⁻¹⁶ Ω m² in the ab plane and 13.1 along c, with a harmonic mean of 10.9."]}, "run_times": {"this_property": ["r²SCAN single point with band energies (10 atoms, 288 k-points, bands at 56 k-points): 19 s on 4 vCPUs (AMD EPYC).", "r²SCAN single point with band energies, 4 runs (10 atoms, 288 k-points): from 10 s (bands at 128 k-points) to 23 s (bands at 320 k-points) on 16 vCPUs (AMD EPYC), summing to 68 s.", "BoltzTraP2, band interpolation and Boltzmann transport, 3 runs (10 atoms, 6 bands): from 10 s (275 irreducible k-points) to 14 s (128 irreducible k-points) on 4 vCPUs (AMD EPYC), summing to 35 s.", "Together these used 22 vCPU-minutes."]}}